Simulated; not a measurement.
{"formula": "LaY5In6", "space_group": "Immm", "property": "Bader charges", "method": {"name": "r²SCAN, with Bader's analysis of the density", "program": "our DFT code", "known_error": "In our tests on over 100 crystals, our DFT code's and VASP's mean charges of an element differed by 0.01 e in the median, and by about 0.3 e at most, in perchlorates, where our DFT code's match a calculation with all the electrons."}, "notes": ["Sites are numbered by element in the order of the structure's list, and are given only where an element's atoms differ by 0.05 e or more.", "A Bader charge is not an oxidation state: in a salt it's usually smaller, and in an alloy it also counts how the atoms share the space.", "Our own script averages the atoms' charges, and gives any maximum of the density on a bond between two like atoms of a non-metal or metalloid to those atoms.", "Electrons between the atoms, as in an electride, count as an atom's unless the density has a maximum there."], "values": {"mean_charges_e": {"La": 1.09, "Y": 1.42, "In": -1.36}, "charges_of_unlike_sites_e": {"In1": -1.4, "In2": -1.35}, "mean_basin_volumes_Å3": {"La": 25.6, "Y": 18.7, "In": 34.5}}, "structure": {"cell": {"a": 5.379, "b": 7.523, "c": 16.134}, "sites": [["La", "2a", 0, 0, 0], ["Y", "2d", 0.5, 0, 0.5], ["Y", "4i", 0, 0, 0.331], ["Y", "4j", 0.5, 0, 0.1607], ["In", "4h", 0, 0.2325, 0.5], ["In", "8l", 0, 0.2586, 0.1712]], "relaxed_in": "r²SCAN", "starting_structure": "a calculated one from the Alexandria database"}, "ground_state": {"method": "r²SCAN", "program": "our DFT code", "energy_above_hull_meV_per_atom": 23, "magnetic_order": "none"}, "run_times": {"this_property": ["Our DFT code, r²SCAN single point with Bader charges (12 atoms, 243 k-points): 42 s on 4 vCPUs (AMD EPYC)."]}}